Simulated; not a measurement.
{"compound": "Gd(C13H28N3)(C5H5)2", "formula": "C23H38GdN3", "g_per_mol": 513.8, "ligands_with_charges_guessed_from_their_bond_lengths": {"C13H28N3": "CC(C)N=C([N-]C(C)C)N(C(C)C)C(C)C, bound by 2 N in the start", "C5H5": "c1cc[cH-]c1, bound by 5 C in the start"}, "crystal": "This packing is hypothetical. The start is the measured structure of Y(C13H28N3)(C5H5)2 (at 293 K, 2004, doi:10.1021/om049866u; COD 4063067), with its Y replaced by Gd. A real crystal of the compound, if there is one, may pack or join in another way, which would probably make it less volatile. As it's used here, it's in P2_1/c and is made of molecules, with 4 C23H38GdN3 in a primitive cell.", "method": "Plane-wave PAW DFT in VASP 6.6.1, at 520 eV, without spin–orbit coupling. rev-vdW-DF2 relaxed the crystal, with its cell and in its starting symmetry unless a mode at Γ proved clearly unstable, and the free molecule. r²SCAN-D4, r²SCAN+rVV10 and, in all but the dearest crystals, PBE0-D4 are single points on those structures. The compound is taken to stay this crystal and to evaporate whole: melting, other crystal forms, the loss of a ligand and decomposition weren't calculated, so a value doesn't show that it can be sublimed. Each molecule is in a cube that keeps it over 9 Å from its images, with a dipole correction. The crystal's k-mesh is 2×2×1 for its energies, in a primitive cell of 8.8×9.2×29.7 Å, and repeats over at least 10.5 Å for its relaxation. PBE0's exact exchange is cut off at 7 Å in both phases. No larger or smaller molecule was tried in the vapour. Its vibrations weren't calculated, so it has no vapour pressure, and the crystal's stability is untested.", "known_errors": ["In a check against measurements, rev-vdW-DF2 met our marks for enthalpies and temperatures, but missed our mark for changes between like compounds. They're mostly halides, carbonyls, cyclopentadienyls and β-diketonates, with no amide or alkoxide. Some vibrations, single points and gases' shapes were redone after its first scores.", "On 69 measured crystals the enthalpy's mean error was 13% in rev-vdW-DF2, 13% in r²SCAN-D4, 19% in r²SCAN+rVV10 and 11% in PBE0-D4, with biases of +8%, +3%, +17% and +3%. Part of that is the measurements', as two of one compound differ by 13% on average, in the 39 that have several. In rev-vdW-DF2 the change between 92 like pairs was off by 14 kJ/mol (81% of its mean size), with the right sign in 40 of the 53 changes of 10 kJ/mol or more.", "On 29, the kelvins at which a measured pressure is reached were off by 8%, 12%, 8% and 12%, in that order of methods, and the pressures by a mean 1.0, 1.6, 1.0 and 1.7 powers of ten. For the 16 metal-organics, hypothetical packings included, log10 of the calculated pressure over the measured one averaged +1.2, +1.9, +0.1 and +2.4, and 9 M(acac)3's entropies of sublimation were 12 to 20% too high, which r²SCAN+rVV10's high enthalpies offset.", "Hypothetical packings were off by 24% in 25 enthalpies and 15% in 6 temperatures, in rev-vdW-DF2. The worst temperature, ZrBr4's, was off by -44%.", "A second DFT program, our DFT code, repeated 44 early crystals' static energies on the same structures. It differed by a mean 1.5% in r²SCAN+rVV10, but was always lower in rev-vdW-DF2: by 4 to 7% for compounds with carbon, and by up to 18% for halides.", "In small crystals, 680 eV (six tested) or finer grids (five) moved the static energies by 0.6% at most. Another 3 Å on the least vacuum and the mesh's least repeat (eleven) moved them by up to 0.3%, or 2% in SbI3. A larger cell for the vibrations moved six crystals' entropies by up to 1.6%, and their lowest optical modes by up to 7%, but in 39 whose first cell had forces of over 0.04 eV/Å it moved the entropy by up to 6%, and in 17 of those a low mode by 10 to 58%. ", "For a random 30 early molecules of over 35 atoms, a longer search of the gas's shapes, from another seed, gained at most 0.6 kJ/mol (0.3% of the static energy). "], "spin": {"net_unpaired_electrons": "0", "about": "No other spin of the crystal's own molecule was calculated. The 4f shell of Gd is held in the core, and isn't counted."}, "sublimation": [{"change": "Gd(C13H28N3)(C5H5)2, crystal → Gd(C13H28N3)(C5H5)2, gas", "static_energy_kJ_per_mol": {"rev-vdW-DF2": 143.4, "r²SCAN-D4": 123.9, "r²SCAN+rVV10": 147.4, "PBE0-D4": 118.9, "range": "28.5 kJ/mol, 21% of their mean size"}, "enthalpy_at_298_K_kJ_per_mol_guessed_as_2RT_less": {"rev-vdW-DF2": 138.4, "r²SCAN-D4": 118.9, "r²SCAN+rVV10": 142.5, "PBE0-D4": 113.9, "range": "28.6 kJ/mol, 22% of their mean size"}}], "parts_of_the_first_static_energy_kJ_per_mol": {"parting_the_rigid_molecules_in_rev-vdW-DF2": 148.8, "their_relaxing_in_the_gas_in_rev-vdW-DF2": -5.4, "the_D4_term_of_r²SCAN-D4": 85.5, "the_D4_term_of_PBE0-D4": 134.5}, "in_rev-vdW-DF2": {"mean_bonds_Å": {"relaxed_crystal": {"Gd–N": 2.354, "Gd–C": 2.69}, "gas": {"Gd–N": 2.365, "Gd–C": 2.688}}, "crystal": {"density_g_per_cm3": 1.504, "short_contacts_between_molecules_Å": {"C···H": 2.63, "H···H": 2.2, "C···C": 3.6}, "space_group": "P2_1/c", "hall_symbol": "-P 2ybc", "cell_Å_and_degrees": [8.762, 29.722, 10.505, 90.0, 123.96, 90.0], "fractional_sites": "Gd 0.8708 0.8460 0.5121; N 0.1810 0.9177 0.9282; N 0.1363 0.8563 0.7607; N 0.9006 0.9057 0.6720; C 0.3120 0.9577 0.8027; C 0.2023 0.0034 0.9373; C 0.0385 0.8695 0.0274; C 0.2895 0.9232 0.2013; C 0.2943 0.7896 0.9199; C 0.4312 0.8334 0.8043; C 0.7580 0.9778 0.5490; C 0.6334 0.9309 0.6714; C 0.2839 0.9580 0.9337; C 0.1247 0.9151 0.0366; C 0.3156 0.8367 0.8721; C 0.8067 0.9450 0.6791; C 0.0718 0.8936 0.7865; C 0.7962 0.7798 0.6444; C 0.7928 0.7595 0.5200; C 0.6440 0.8095 0.5821; C 0.6374 0.7764 0.3811; C 0.5462 0.8076 0.4193; C 0.0288 0.8362 0.3572; C 0.8371 0.8392 0.2429; C 0.0899 0.8790 0.4290; C 0.7794 0.8836 0.2452; C 0.9360 0.9083 0.3601; H 0.3919 0.9283 0.8086; H 0.3869 0.9883 0.8088; H 0.1792 0.9574 0.6901; H 0.0775 0.0122 0.8253; H 0.3033 0.0304 0.9670; H 0.1688 0.0040 0.0239; H 0.9247 0.8610 0.9094; H 0.1424 0.8425 0.0697; H 0.9841 0.8701 0.0997; H 0.3997 0.8987 0.2320; H 0.3473 0.9573 0.2186; H 0.2458 0.9188 0.2807; H 0.2178 0.7905 0.9748; H 0.4299 0.7741 0.0001; H 0.2193 0.7674 0.8183; H 0.3628 0.8113 0.7024; H 0.5677 0.8190 0.8883; H 0.4505 0.8666 0.7689; H 0.8824 0.9889 0.5559; H 0.6879 0.0079 0.5540; H 0.6661 0.9614 0.4365; H 0.5373 0.9128 0.5634; H 0.5616 0.9606 0.6766; H 0.6692 0.9086 0.7680; H 0.4223 0.9556 0.0426; H 0.0199 0.9412 0.0103; H 0.3874 0.8585 0.9750; H 0.8976 0.9627 0.7888; H 0.8981 0.7739 0.7660; H 0.8903 0.7345 0.5297; H 0.6082 0.8300 0.6477; H 0.5950 0.7667 0.2659; H 0.4198 0.8257 0.3382; H 0.1151 0.8065 0.3831; H 0.7506 0.8121 0.1666; H 0.2299 0.8877 0.5216; H 0.6398 0.8967 0.1700; H 0.9372 0.9434 0.3900"}, "gas": {"Gd(C13H28N3)(C5H5)2": {"search": "The learned potential OrbMol-v2 relaxed 56 shaken starts, with any groups turned, and no other isomer tried. DFT relaxed the shape that it has in the crystal's start, and the potential's lowest. The second ended lower, by 1.2 kJ/mol. One ring was then turned halfway to its next atom and it was relaxed again, which gained under 0.3 kJ/mol, if anything.", "ligand_atoms_at_bonding_distance": "Gd has 10 C and 2 N", "dipole_D": 2.89, "structure_Å": "Gd -0.999 0.173 -0.786; N 2.275 -0.392 1.822; N 0.011 -0.804 1.115; N 1.237 0.620 -0.159; C 3.273 -2.577 2.551; C 3.037 -2.076 0.117; C 1.564 1.655 2.994; C 3.573 0.425 3.789; C -1.437 -1.017 3.087; C -0.573 -3.056 1.901; C 2.637 1.010 -2.130; C 2.425 2.778 -0.379; C 3.259 -1.455 1.499; C 2.752 0.799 2.551; C -0.264 -1.608 2.298; C 2.457 1.262 -0.628; C 1.185 -0.188 0.914; C -2.037 1.948 0.959; C -3.147 1.231 0.435; C -1.487 2.728 -0.088; C -3.284 1.572 -0.935; C -2.252 2.491 -1.263; C -2.250 -1.701 -2.234; C -1.931 -0.671 -3.159; C -1.033 -2.311 -1.823; C -0.521 -0.636 -3.307; C 0.034 -1.651 -2.482; H 3.365 -2.188 3.572; H 4.119 -3.259 2.365; H 2.345 -3.165 2.492; H 2.025 -2.504 0.036; H 3.760 -2.891 -0.034; H 3.168 -1.348 -0.693; H 0.918 1.945 2.153; H 0.952 1.099 3.724; H 1.929 2.574 3.478; H 3.905 1.349 4.285; H 2.962 -0.150 4.503; H 4.472 -0.158 3.545; H -1.214 0.008 3.419; H -1.654 -1.630 3.977; H -2.346 -0.983 2.465; H 0.253 -3.497 1.321; H -1.483 -3.099 1.280; H -0.739 -3.679 2.795; H 2.685 -0.064 -2.362; H 3.558 1.488 -2.499; H 1.786 1.437 -2.688; H 1.597 3.233 -0.946; H 3.364 3.246 -0.716; H 2.282 3.018 0.683; H 4.261 -0.975 1.487; H 3.414 1.420 1.905; H 0.631 -1.600 2.945; H 3.334 0.839 -0.101; H -1.677 1.909 1.984; H -3.796 0.557 0.993; H -0.633 3.398 -0.003; H -4.048 1.199 -1.614; H -2.094 2.954 -2.237; H -3.252 -1.990 -1.918; H -2.644 -0.025 -3.668; H -0.936 -3.143 -1.129; H 0.036 0.035 -3.960; H 1.090 -1.888 -2.378"}}}, "run_times": ["r²SCAN single point on a molecule, to choose its spin, in VASP (65 atoms): 67 s on 16 vCPUs (AMD EPYC).", "rev-vdW-DF2 relaxation of a crystal and its cell in VASP (260 atoms): 6,513 s on 32 vCPUs (AMD EPYC).", "single points on a crystal, up to r²SCAN+rVV10, in VASP (260 atoms): 1,235 s on 32 vCPUs (AMD EPYC).", "single points on a crystal, up to PBE0, in VASP (260 atoms): 10,348 s on 32 vCPUs (AMD EPYC).", "rev-vdW-DF2 single point on a molecule in its crystal's shape, in VASP (65 atoms): 250 s on 16 vCPUs (AMD EPYC).", "a search of a molecule's shapes, with the learned potential OrbMol-v2 (65 atoms): 1,111 s on 8 vCPUs (AMD EPYC).", "rev-vdW-DF2 relaxation of a molecule in VASP, 3 runs (65 atoms): 864 to 7,641 s each on 16 vCPUs (AMD EPYC, Intel Xeon).", "single points on a molecule, up to r²SCAN+rVV10, in VASP (65 atoms): 530 s on 16 vCPUs (AMD EPYC).", "single points on a molecule, up to PBE0, in VASP (65 atoms): 352 s on 16 vCPUs (AMD EPYC)."]}